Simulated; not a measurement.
{"film": "Mo", "face": "Mo(111)", "precursor": "MoOCl4", "co_reactants": ["B2H6"], "about": "A calculated cycle of thermal atomic layer deposition (ALD), in growth on one face of the film itself, so it says nothing of nucleation on another material. Its values are calculated, and use a measurement only where they say so. The precursor and the process may never have been tried, and volatility wasn't calculated. * marks an adsorbed species, (g) a gas and (s) a solid. Formulas show which atoms are joined, and no multiple bonds.", "caveat": "In rev-vdW-DF2's tests of this slab with Cl, CO and an adatom, a finer k-mesh than the energies' moved an energy of adsorption by up to 0.03 eV (1.5%), a wider cell (where the site was the same) by 0.010 eV (0.6%), and more held layers by 0.06 eV (3.7%), where the percentages are of those energies' mean size.", "series": ["Thermal ALD on Mo(111) with B2H6, in which the metal's precursor changes", "Thermal ALD on Mo(111) from MoOCl4, in which the co-reactant changes", "Thermal ALD from MoOCl4 and B2H6, in which the film or its face changes"], "conditions": "MoOCl4 at 10 Pa for 2 s, then B2H6 at 100 Pa for 10 s, each followed by 5 s in vacuum. Single BH3 units are in equilibrium with larger molecules, which are taken to land as such units with no barrier.", "method": {"slab": "The slab was cut from the crystal at rev-vdW-DF2's lattice (a = 3.149 Å), and is 9.7 Å thick, with its lowest 50% of atoms held. In rev-vdW-DF2 its surface energy is 8% above that of the lowest face that was tried, (110).", "dft": "Plane-wave PAW DFT in our DFT code. Each adsorbed fragment and each step was calculated alone on a slab about 11 to 14 Å wide. Learned potentials proposed poses and paths, and rev-vdW-DF2 gave the structures and the adsorbates' harmonic vibrations. r²SCAN+rVV10, optB88-vdW and RPBE are single points on those. optB88-vdW is close kin to rev-vdW-DF2, so their agreement shows little. RPBE has no dispersion, and can leave a molecule unbound on those structures, which acts as a false barrier to its landing, so its kinetics means little for bulky precursors.", "network": "The steps were listed by rule: the loss of each ligand, the scissions of small fragments, chosen transfers of H and of ligands, and the ways to volatile products. A step outside that list may be faster. A metal complex or silane that any of our cycles doses is taken only in the pose in which it lands, even where a step makes it on the face. Some have a form that is lower by 0.2 to about 2 eV, so such a step can be far too slow.", "rates": "Harmonic transition-state theory, on the adsorbates' own modes less a saddle's lowest, with those under 50 cm⁻¹ raised to that, and ideal gases with their full entropy. There's no tunnelling, and equivalent paths count once. Diffusion and a molecule's landing in its adsorbed state are assumed to have no barrier. An atom joins or leaves a solid, with no barrier, as a bare adatom. On a flat face a lone one usually lies well above the solid, so the last ligand may leave more easily at a real step or island. A metal atom can also do so with one of the face's O, as at a kink, and in a further run with one halogen. Either can give etching, which may or may not be real. Where DFT's layers of a compound film's own elements, or of Al or Zn, gather into islands, atoms also pass straight between those and the solids, which can speed etching as well as growth, though a step's values are a lone adatom's. Other atoms first have to leave theirs.", "simulation": "Our own mean-field rate equations, with 15 sites a nm² and nothing fitted to measurements, ran from the clean face for up to 100 cycles. Residues can go on building up for thousands, so even a growth that isn't marked as still changing may later fall, or stop. By-products never return, one with a metal, Si or B but no C or H leaves no faster than its vapour pressure in that functional allows (where it isn't also a reactant, and the calculated solids and 100 Pa of O2 can make it up; RPBE's is often many powers of ten above the others', and can give false etching), and the face keeps its structure. In a cycle, residues stay on top and block the face, and a solid that their chemical potentials favour is only noted. The precursor was also run by itself, on the steps that all its cycles on this face share, and once more with its metal's carbides, nitrides, oxides and phosphides free to grow and one atomic layer of the film within reach. Any carbon of its own can also become graphite, with no barrier, in a third such run, and in no other. In those three its own O, and its N except on a nitride, are crowded as its other fragments are. No other solid has a surface of its own, so the model can miss the growth of an oxide that ends a real window. The cycles ended sooner only where they repeated exactly, or were very slow to integrate. Any others are marked as still changing if their deposit varied by over 5% plus 0.005 atoms a nm² in the last 30, unless they swing. A swing's mean can depend on the time steps. Si or B that nothing takes up stays adsorbed, so its dose limits itself by assumption. Bare foreign adatoms that are under 1e-20 a site name no solid, unless the face also holds islands of them, or bare carbon chains.", "crowding": "A fragment's binding weakens as in DFT's layers of it, or of one with the same two or more atoms other than H, and steeply beyond the densest, which a small cell can make too sharp for a large ligand. Any other, and NH3, is raised by the layer's spreading pressure times its van der Waals footprint, and if it's volatile by at most its binding. Any attraction in DFT's layers is left out, unless single atoms gather into islands. A gas with a calculated vapour pressure counts as volatile above 1e-4 Pa, a sharp switch that can itself start or stop the growth. Only this cycle's own layers lend their curves, so another cycle on this face may crowd the same fragment differently. A molecule that may lie on top of the layer takes almost no room, so one that evaporates slowly can pile up past a layer. A metal complex's saddle is raised as its reactants are, and any other by the mean of its two sides. There are no hydrogen bonds between unlike species, so NH3 and H2O are hindered too much. In 5678 of our rev-vdW-DF2 calculations of a fragment or a saddle in a layer of another, made after this rule was chosen, the mean rise was 0.52 eV, and 0.80 eV by this rule, whose mean error was 0.50 eV (77% of the rises' mean size). 40% of those layers were of O, CO, Cl or F, and 75% on pure metals. A full layer can jam, since a step's products need their whole size in it, which can give a false lack of growth. Growth can be very sensitive to those sizes: making one residue 7% smaller cut one cycle's a hundredfold, and giving fragments that differ only in H their own sizes, in place of one, moved some onsets by over 200 K, in several functionals alike. The model also assumes that H crowds only H, that bare metal atoms crowd only each other, that a co-reactant's own O, N, halogen, Si, B, Al or Zn species crowd only each other (but for O beside a halide or oxide precursor), and that all the rest crowd each other. In DFT's layers those groups do crowd each other. The assumption stands in for a real layer's defects and for reactions on top of it, so the groups' amounts can add up to more than a real face holds. One further run has a single group. MoO and MoOH take MoO2's curve, scaled by their footprints. B with one or two H or halogens and no layer of its own is assumed to be crowded as B is, since by its footprint a full layer of B could never leave."}, "checks_against_measurements": ["This model missed our pass mark against published processes (70% of each outcome right, and temperatures within 50 K, better than guessing their median and 75% in order). So did an earlier version, whose cases guided its changes. It ran at its own doses, on flat faces, and is fitted to no case, but wasn't built blind to any. Growth counted, self-limited or not, at any temperature that the paper tried, unless one foreign solid stayed favoured. The figures are rev-vdW-DF2's. Its new cases are too few for a pass. Of 6 processes that grew the metal, it grew it in 3, but all of those are just old cases with one more dose. In 6 that grew an oxide or a nitride, it grew no metal, but nothing else either. For 7 precursors, its temperatures of decomposition were a mean 219 K from the published ones (42% of the absolute temperature; +162 K with its sign), or 120 K (23%; +40 K) if their carbon can become graphite, against 85 K for guessing their median. Many of the published ones are only upper bounds, and one is disputed. On the old cases, which are no test of the changes, it grew the metal in 19 of the 24 that did (RPBE in 4, and rev-vdW-DF2 in 2 if every adsorbate crowds every other), and wrongly in 3 of the 11 that didn't. It was off by 78 K (16%; +58 K) in 18 lowest reported temperatures of growth, against 47 K for guessing, and by 267 K (50%; +255 K) in 8 of decomposition, or 126 K (24%; +37 K) with graphite, against 86 K. Temperatures outside 50 to 650 °C count as those ends, and without graphite 9 of the 15 precursors didn't decompose below 650 °C. Most of the processes that grew the metal burn the ligands of Ru, Rh or Ir, and none confirms the model's growth from a chloride, or of a silicide or an aluminide.", "The model also missed our pass mark on published processes for Co, Cu, Ni, Pt, W and four nitrides, with no silicide or aluminide among them. They were listed beforehand, but the model was then changed after runs on closely related cycles, and a few weren't calculated. In rev-vdW-DF2 it grew the metal in 13 of 15 that did (7 if every adsorbate crowds every other, and 4 in RPBE), though two of those were only a Cu precursor's own decomposition. The count stayed at 13 until more of nitrogen's steps were added, which made it 14, but that came after these results had been seen, so the gain is no test. It grew the metal in just 2 of 12 more that had been set aside as poorer tests. It grew a conducting nitride in 2 of 10 that did, and only from 450 °C. Of 28 that gave an oxide, another nitride or nothing, it wrongly grew the conductor in 11 (4 with that crowding), and nothing in 14. With O₂ or O₃ as the only co-reactant, all 12 processes of Co, Cu, Ni and W really gave oxides, but it gave the metal in 7. It was off by a mean 122 K (23% of the absolute temperature; +89 K with its sign) in 11 lowest reported temperatures of growth, most of all on the nitrides, against 79 K for guessing their median. In 11 temperatures of decomposition, many only bounds and none on Cu or Ni, it was off by 264 K (51%; +264 K), or 135 K (26%; +84 K) with graphite, against 66 K. Those figures count as 650 °C the 2 that didn't grow below that, and the 7 that didn't decompose (1 with graphite).", "Against the tabulated enthalpies of 26 whole reactions of 12 precursors (halides, carbonyls and RuO₄), for each molecule of precursor, the mean absolute error was 1.57 eV (47% of the mean size) in rev-vdW-DF2, 1.59 (47%) in r²SCAN+rVV10, 1.94 (57%) in optB88-vdW and 1.76 (52%) in RPBE. Every one was too far uphill in every method, so the methods' spread doesn't show this error. VASP repeated three of them in all but RPBE, and was a further 0.05 to 0.36 eV uphill (2% to 13% of the error). In rev-vdW-DF2, 93 differences between them of over 0.3 eV (5.1 on average) were 15% off, and 95% had the right sign. So rev-vdW-DF2 missed our pass mark (0.5 eV and 15%). For 3 that burn two precursors' ligands, the mean absolute error was 5.53 eV (8.9% of the mean size) in rev-vdW-DF2, 4.46 (7.1%) in r²SCAN+rVV10, 5.67 (9.1%) in optB88-vdW and 4.88 (7.8%) in RPBE. So rev-vdW-DF2 missed our pass mark (the same).", "Against 15 barriers of small molecules on Ru, Rh, Ir and NiAl, derived from measurements (three are those of functionals that match molecular beams, one of them RPBE), the mean absolute error was 0.41 eV (46% of the mean size) in rev-vdW-DF2, 0.50 (55%) in r²SCAN+rVV10, 0.35 (39%) in optB88-vdW and 0.16 (18%) in RPBE. On average rev-vdW-DF2 put the 7 from the gas 0.56 eV (77%) too low, the 5 splittings on the surface 0.29 eV (31%) too low and the 3 recombinations 0.28 eV (22%) too high. In rev-vdW-DF2, 29 differences between them of over 0.2 eV (0.87 on average) were 58% off, and 86% had the right sign. So rev-vdW-DF2 missed our pass mark (0.2 eV and 25%, with differences under 50% off and 85% right in sign). RPBE met it. Trends between faces are barely tested. No measured case had a halogen, a precursor or a large ligand, or was on Mo or a silicide.", "Against 9 binding energies of H, O and small molecules on Ru, Rh and Ir, derived from measurements, the mean absolute error was 0.33 eV (29% of the mean size) in rev-vdW-DF2, 0.49 (43%) in r²SCAN+rVV10, 0.33 (29%) in optB88-vdW and 0.29 (25%) in RPBE. In rev-vdW-DF2, all of them were too strong. RPBE's error is mostly that of NH₃ and two alkanes, which it binds too weakly or not at all. In rev-vdW-DF2, 7 differences between them of over 0.2 eV (0.61 on average) were 25% off, and 100% had the right sign. So rev-vdW-DF2 missed our pass mark (0.2 eV and 25%, with differences under 50% off and 85% right in sign). Trends between faces are barely tested. No measured case had a halogen, a precursor or a large ligand, or was on Mo or a compound."], "this_network": {"fragments": 39, "steps": {"with a saddle": 39, "with no saddle on their lowest proposed path": 2, "with an estimated top": 6, "dropped, since a fragment of theirs falls apart by itself": 9, "left out for want of a value": 3}, "layers": 8, "left_out": ["Mo(OH)Cl4* + H* → MoCl4* + H2O*", "BH3* + Cl* → BH2* + HCl*", "BCl* + H* → HCl* + B*"]}, "how_steps_are_given": "Each functional's list is the reaction energy and the barrier (electronic, in eV), and log10 of the rate constant per second at 200, 300 and 400 °C. All are for the bare face, and count from reactants that lie apart, so crowding changes them. A rate is the constant times each reactant's coverage, and a landing's is for one site at its dose's pressure. The bonds and the prefactor are rev-vdW-DF2's, and the prefactor goes with the electronic barrier at 300 °C. The lists of fastest steps rank only scissions, chosen transfers and desorption, and not additions or most other reverse steps, which may be faster.", "cycle": {"simulation": "rev-vdW-DF2's at 350 °C", "outcome": "self-limited growth", "its last cycle's balance for each Mo atom, to two figures, without traces but with side reactions, which an endless supply of gas can make huge": "10 MoOCl4(g) + 2 B2H6(g) + 0.37 BH3(g) → Mo(s) + 4 MoCl4(g) + 0.2 MoOCl3(g) + 5 MoO2Cl2(g) + 4.5 BCl3(g) + 6.4 H2(g) + 0.71 HCl(g)", "doubt": "For its gases to leave at 350 °C, the model's crowding has to weaken their binding: MoO2Cl2's by at least 3.7 eV and MoCl4's by at least 3.2 eV. On a real face they may stay, or react in another way.", "route": "One closed route along that cycle's net flows, for one unit of Mo. Others run beside it, so its net reaction needn't be the balance.", "net": {"reaction": "2 MoOCl4(g) + B2H6(g) → Mo(s) + MoO2Cl2(g) + 2 BCl3(g) + 3 H2(g)", "electronic energy, and free energy at 200, 300 and 400 °C with each gas at 1 bar, in eV": {"rev-vdW-DF2": [-1.7, -3.84, -4.2, -4.57], "r²SCAN+rVV10": [-1.61, -3.75, -4.11, -4.48], "optB88-vdW": [-1.45, -3.59, -3.96, -4.33], "RPBE": [-1.72, -3.86, -4.22, -4.59]}, "agreement": "The functionals agree on the sign at 300 °C, where they differ by up to 0.26 eV, or 6% of its mean size.", "by_other_methods": {"about": "Enthalpy at 298 K, partly from measurement. The gases and the solid's free atoms are in each method, in Gaussians, with rev-vdW-DF2's vibrations. The atoms condense by their elements' measured enthalpies of sublimation (CRC Handbook, 2000), and a compound forms from its elements in rev-vdW-DF2. It has no spin–orbit coupling, whose lowering of a heavy atom would put deposition further downhill. No rate or simulation uses it. Against the tabulated enthalpies of 12 reductions of gaseous halides and oxides by H₂, the mean absolute error was 0.46 eV (20% of the mean size) in ωB97M-V, 0.55 (23%) in ωB97M(2) and 0.35 (15%) in CCSD(T). So ωB97M-V missed our pass mark (0.5 eV and 15%). On the 26 reactions by which the slabs' methods were checked, the mean absolute error was 0.72 eV (21% of the mean size) in ωB97M-V, 0.85 (25%) in ωB97M(2) and 0.32 (9.4%) in CCSD(T). On the 3 that burn ligands, the mean absolute error was 1.68 eV (2.7% of the mean size) in ωB97M-V, 1.68 (2.7%) in ωB97M(2) and 0.32 (2.1%) in CCSD(T) (on the 1 that gave a value). No scored case had Rh or Ir.", "enthalpy_at_25_°C_eV": {"CCSD(T)": -3.95, "ωB97M-V": -4.19, "ωB97M(2)": -3.44}}}, "doses": [{"dose": "MoOCl4", "sum": "2 MoOCl4(g) + 2 B* → Mo(s) + MoO2Cl2(g) + 2 BCl3(g)", "steps": [{"step": "MoOCl4(g) → MoOCl* + 3 Cl*", "times": "2", "note": "No minimum was found for MoOCl4*, whose pieces stand for it.", "rev-vdW-DF2": [-9.1, 0.0, 3.7, 3.7, 3.6], "r²SCAN+rVV10": [-10.07, 0.0, 3.7, 3.7, 3.6], "optB88-vdW": [-9.05, 0.0, 3.7, 3.7, 3.6], "RPBE": [-7.23, 0.0, 3.7, 3.7, 3.6]}, {"step": "MoOCl* + Cl* → MoOCl2*", "times": "2", "rev-vdW-DF2": [0.14, 0.41, 7.7, 8.5, 9.0], "r²SCAN+rVV10": [0.17, 0.49, 6.9, 7.8, 8.5], "optB88-vdW": [0.15, 0.43, 7.5, 8.3, 8.9], "RPBE": [0.1, 0.35, 8.4, 9.0, 9.5], "bonds_at_the_saddle": "Mo–Cl 2.92 Å", "log10_prefactor": 12.1}, {"step": "MoOCl2* → MoCl2* + O*", "rev-vdW-DF2": [0.01, 0.66, 6.3, 7.6, 8.4], "r²SCAN+rVV10": [0.04, 0.78, 5.0, 6.5, 7.5], "optB88-vdW": [0.02, 0.62, 6.8, 8.0, 8.8], "RPBE": [0.08, 0.35, 9.6, 10.3, 10.7], "bonds_at_the_saddle": "Mo–O 3.52 Å", "log10_prefactor": 13.4}, {"step": "MoOCl2* + O* → MoO2Cl2*", "rev-vdW-DF2": [0.16, 0.72, 5.1, 6.4, 7.3], "r²SCAN+rVV10": [0.16, 0.8, 4.3, 5.7, 6.8], "optB88-vdW": [0.18, 0.69, 5.4, 6.7, 7.6], "RPBE": [0.22, 0.6, 6.4, 7.5, 8.3], "bonds_at_the_saddle": "Mo–O 2.74 Å", "log10_prefactor": 12.8}, {"step": "MoO2Cl2* → MoO2Cl2(g)", "rev-vdW-DF2": [6.17, 6.17, -46.4, -35.1, -27.2], "r²SCAN+rVV10": [6.83, 6.83, -53.4, -40.9, -32.1], "optB88-vdW": [6.05, 6.05, -45.2, -34.1, -26.3], "RPBE": [4.25, 4.25, -26.0, -18.3, -12.8], "log10_prefactor": 19.1}, {"step": "MoCl2* → MoCl* + Cl*", "rev-vdW-DF2": [-0.03, 0.23, 10.2, 10.7, 11.0], "r²SCAN+rVV10": [-0.07, 0.24, 10.1, 10.6, 10.9], "optB88-vdW": [-0.03, 0.24, 10.2, 10.6, 10.9], "RPBE": [0.03, 0.34, 9.1, 9.7, 10.2], "bonds_at_the_saddle": "Mo–Cl 3.09 Å", "log10_prefactor": 12.7}, {"step": "MoCl* → Mo* + Cl*", "rev-vdW-DF2": [0.15, 0.39, 8.5, 9.2, 9.7], "r²SCAN+rVV10": [0.15, 0.41, 8.2, 9.0, 9.5], "optB88-vdW": [0.14, 0.39, 8.5, 9.2, 9.7], "RPBE": [0.24, 0.52, 7.1, 8.1, 8.7], "bonds_at_the_saddle": "Mo–Cl 3.20 Å", "log10_prefactor": 12.6}, {"step": "Cl* + B* → BCl*", "times": "2", "rev-vdW-DF2": [0.76, 0.78, 3.3, 4.7, 5.8], "r²SCAN+rVV10": [0.93, 0.93, 1.8, 3.5, 4.7], "optB88-vdW": [0.79, 0.81, 3.0, 4.5, 5.5], "RPBE": [0.75, 0.81, 3.0, 4.5, 5.6], "bonds_at_the_saddle": "B–Cl 1.93 Å", "log10_prefactor": 11.6}, {"step": "BCl* + Cl* → BCl2*", "times": "2", "rev-vdW-DF2": [1.36, 1.44, -3.0, -0.3, 1.6], "r²SCAN+rVV10": [1.56, 1.65, -5.2, -2.2, 0.0], "optB88-vdW": [1.28, 1.37, -2.2, 0.3, 2.1], "RPBE": [1.26, 1.39, -2.5, 0.1, 2.0], "bonds_at_the_saddle": "Cl–B 2.21 Å", "log10_prefactor": 12.4}, {"step": "BCl2* + Cl* → BCl3*", "times": "2", "rev-vdW-DF2": [0.47, 0.52, 6.6, 7.6, 8.3], "r²SCAN+rVV10": [0.54, 0.59, 5.8, 6.9, 7.7], "optB88-vdW": [0.46, 0.5, 6.8, 7.7, 8.4], "RPBE": [0.47, 0.5, 6.8, 7.8, 8.4], "bonds_at_the_saddle": "Cl–B 2.30 Å", "log10_prefactor": 12.1}, {"step": "BCl3* → BCl3(g)", "times": "2", "rev-vdW-DF2": [2.58, 2.58, -10.8, -6.2, -3.0], "r²SCAN+rVV10": [2.89, 2.89, -14.1, -8.9, -5.2], "optB88-vdW": [2.62, 2.62, -11.2, -6.5, -3.2], "RPBE": [1.54, 1.54, 0.3, 3.0, 4.9], "log10_prefactor": 16.5}, {"step": "Mo* → Mo(s)", "reaction_energy_eV": {"rev-vdW-DF2": -0.21, "r²SCAN+rVV10": -0.24, "optB88-vdW": -0.19, "RPBE": -0.17}}]}, {"dose": "B2H6", "sum": "B2H6(g) → 3 H2(g) + 2 B*", "steps": [{"step": "B2H6(g) → 2 BH3*", "rev-vdW-DF2": [-3.64, 0.0, 5.2, 5.1, 5.1], "r²SCAN+rVV10": [-4.04, 0.0, 5.2, 5.1, 5.1], "optB88-vdW": [-3.34, 0.0, 5.2, 5.1, 5.1], "RPBE": [-2.65, 0.0, 5.2, 5.1, 5.1]}, {"step": "BH3* → BH2* + H*", "times": "2", "rev-vdW-DF2": [-0.24, 0.27, 10.8, 11.2, 11.5], "r²SCAN+rVV10": [-0.31, 0.26, 10.8, 11.3, 11.6], "optB88-vdW": [-0.23, 0.3, 10.4, 10.9, 11.3], "RPBE": [-0.27, 0.27, 10.8, 11.2, 11.5], "bonds_at_the_saddle": "B–H 1.66 Å", "log10_prefactor": 13.6}, {"step": "BH2* → BH* + H*", "times": "2", "rev-vdW-DF2": [0.14, 0.47, 8.8, 9.6, 10.2], "r²SCAN+rVV10": [0.1, 0.46, 8.9, 9.6, 10.2], "optB88-vdW": [0.12, 0.49, 8.6, 9.4, 10.0], "RPBE": [0.09, 0.47, 8.7, 9.5, 10.1], "bonds_at_the_saddle": "B–H 1.82 Å", "log10_prefactor": 13.7}, {"step": "BH* → B* + H*", "times": "2", "rev-vdW-DF2": [0.05, 0.48, 7.9, 8.6, 9.2], "r²SCAN+rVV10": [-0.05, 0.43, 8.4, 9.1, 9.6], "optB88-vdW": [0.07, 0.53, 7.4, 8.2, 8.8], "RPBE": [0.03, 0.5, 7.6, 8.4, 9.0], "bonds_at_the_saddle": "B–H 1.86 Å", "log10_prefactor": 12.8}, {"step": "2 H* → H2*", "times": "3", "rev-vdW-DF2": [0.9, 1.0, 2.9, 4.7, 6.0], "r²SCAN+rVV10": [1.05, 1.12, 1.6, 3.7, 5.1], "optB88-vdW": [0.91, 1.03, 2.6, 4.5, 5.8], "RPBE": [0.9, 1.0, 2.9, 4.7, 6.0], "bonds_at_the_saddle": "H–H 1.21 Å", "log10_prefactor": 13.5}, {"step": "H2* → H2(g)", "times": "3", "rev-vdW-DF2": [0.22, 0.22, 12.4, 12.7, 12.9], "r²SCAN+rVV10": [0.3, 0.3, 11.6, 12.0, 12.3], "optB88-vdW": [0.19, 0.19, 12.8, 13.0, 13.1], "RPBE": [0.03, 0.03, 13.0, 13.1, 13.1], "log10_prefactor": 14.7}]}]}, "competing_reactions": {"fastest_steps_of_each_reactant_and_ligand": {"BH3*": [{"step": "BH3* → BH2* + H*", "values": "as above"}, {"step": "BH3* → BH3(g)", "rev-vdW-DF2": [2.84, 2.84, -13.5, -8.2, -4.6], "r²SCAN+rVV10": [3.1, 3.1, -16.3, -10.5, -6.5], "optB88-vdW": [2.64, 2.64, -11.3, -6.5, -3.1], "RPBE": [2.29, 2.29, -7.6, -3.4, -0.5], "log10_prefactor": 16.7}]}, "the_precursor_alone": {"about": "One dose and purge of the precursor on the clean face at 400 °C, in rev-vdW-DF2's simulation.", "gases_given_off_less_taken_up_per_nm2": {"MoOCl4(g)": -40, "MoCl4(g)": 26, "MoO2Cl2(g)": 18, "MoOCl3(g)": 3.3, "Cl2(g)": 0.011}, "left_on_each_nm2": {"Cl*": 2.2, "MoCl3*": 2.2, "Mo*": 0.97}, "doubt": "For its gases to leave at 400 °C, the model's crowding has to weaken their binding: MoCl4's by at least 3.0 eV, MoO2Cl2's by at least 3.5 eV and MoOCl3's by at least 4.7 eV. On a real face they may stay, or react in another way.", "one_of_its_routes": "1/4 Mo(s) + MoOCl4(g) → 3/4 MoCl4(g) + 1/2 MoO2Cl2(g)", "steps": [{"step": "MoOCl4(g) → MoOCl* + 3 Cl*", "values": "as above"}, {"step": "MoOCl* + Cl* → MoOCl2*", "values": "as above"}, {"step": "MoOCl2* → MoCl2* + O*", "times": "1/2", "values": "as above"}, {"step": "MoOCl2* + O* → MoO2Cl2*", "times": "1/2", "values": "as above"}, {"step": "MoO2Cl2* → MoO2Cl2(g)", "times": "1/2", "values": "as above"}, {"step": "MoCl2* + 2 Cl* → MoCl4*, with no saddle by assumption", "times": "3/4", "note": "Many starts of MoCl4* fell apart as they relaxed on the learned potential PET-MAD, so the simulation lets it split and rejoin with no saddle, beside any path that has one. DFT didn't test that.", "reaction_energy_eV": {"rev-vdW-DF2": 2.3, "r²SCAN+rVV10": 2.51, "optB88-vdW": 2.18, "RPBE": 2.43}}, {"step": "MoCl4* → MoCl4(g)", "times": "3/4", "rev-vdW-DF2": [5.66, 5.66, -41.3, -31.0, -23.8], "r²SCAN+rVV10": [5.83, 5.83, -43.1, -32.5, -25.1], "optB88-vdW": [5.66, 5.66, -41.3, -31.0, -23.8], "RPBE": [3.8, 3.8, -21.5, -14.7, -9.9], "log10_prefactor": 18.7}, {"step": "Mo(s) → Mo*", "times": "1/4", "reaction_energy_eV": {"rev-vdW-DF2": 0.21, "r²SCAN+rVV10": 0.24, "optB88-vdW": 0.19, "RPBE": 0.17}}, {"step": "Mo* + Cl* → MoCl*", "times": "1/4", "rev-vdW-DF2": [-0.15, 0.24, 9.7, 10.1, 10.4], "r²SCAN+rVV10": [-0.15, 0.26, 9.4, 9.9, 10.3], "optB88-vdW": [-0.14, 0.25, 9.5, 10.0, 10.3], "RPBE": [-0.24, 0.27, 9.3, 9.8, 10.2], "bonds_at_the_saddle": "Mo–Cl 3.20 Å", "log10_prefactor": 12.2}, {"step": "MoCl* + Cl* → MoCl2*", "times": "1/4", "rev-vdW-DF2": [0.03, 0.26, 9.4, 9.9, 10.3], "r²SCAN+rVV10": [0.07, 0.3, 9.0, 9.5, 9.9], "optB88-vdW": [0.03, 0.27, 9.3, 9.8, 10.2], "RPBE": [-0.03, 0.3, 9.0, 9.5, 9.9], "bonds_at_the_saddle": "Mo–Cl 3.09 Å", "log10_prefactor": 12.2}]}, "by_thermodynamics": {"about": "Each reactant's most favourable overall reaction by itself or with the film, whatever its rate, among the calculated solids and this network's gases, by rev-vdW-DF2's free energy at 300 °C.", "MoOCl4": {"reaction": "3/2 Mo(s) + MoOCl4(g) → 2 MoCl2(s) + 1/2 MoO2(s)", "electronic energy, and free energy at 200, 300 and 400 °C with each gas at 1 bar, in eV": {"rev-vdW-DF2": [-2.94, -1.76, -1.53, -1.3], "r²SCAN+rVV10": [-3.42, -2.24, -2.01, -1.78], "optB88-vdW": [-3.24, -2.06, -1.83, -1.6], "RPBE": [-1.34, -0.16, 0.08, 0.31]}, "agreement": "The functionals disagree on the sign at 300 °C, where they differ by up to 2.09 eV, or 153% of its mean size."}, "B2H6": {"reaction": "2 Mo(s) + B2H6(g) → 2 MoB(s) + 3 H2(g)", "electronic energy, and free energy at 200, 300 and 400 °C with each gas at 1 bar, in eV": {"rev-vdW-DF2": [-2.15, -3.48, -3.68, -3.89], "r²SCAN+rVV10": [-2.09, -3.41, -3.61, -3.82], "optB88-vdW": [-1.77, -3.1, -3.3, -3.51], "RPBE": [-1.76, -3.09, -3.29, -3.5]}, "agreement": "The functionals agree on the sign at 300 °C, where they differ by up to 0.39 eV, or 11% of its mean size."}}, "decomposition_in_the_gas": {"method": "Single points in Gaussian bases in our DFT code, on PBE0-D3(BJ) structures, for the single steps that a search with the learned potential OrbMol-v2 found likeliest. Saddles have transition-state theory's rates, and bonds that break without one a ceiling, from rejoining at every collision. The rates are for 10 Pa of the vapour in 100 Pa of N2, and are forward ones alone, so less is lost where the products rejoin. Surfaces, chains and routes of several steps aren't counted, and can be far faster. Against 5 measured rates of silanes' and aluminium alkyls' eliminations at high pressure, the rates were off by a mean factor of 18.1 in ωB97M-V, 19.8 in PBE0-D3(BJ) and 86.0 in r²SCAN-D4. As free-energy barriers, in ωB97M-V, 8 differences between them of over 0.2 eV (0.68 on average) were 29% off, and 100% had the right sign. So ωB97M-V missed our pass mark (tenfold, with differences under 50% off and 85% right in sign). No transition metal's rate was checked, nor the slowing at low pressure. These rates aren't in the simulation.", "MoOCl4": {"fastest_at_400_°C": "MoOCl4 → MoOCl3 + Cl", "log10 of a ceiling on the calculated channels' forward rate per second at 200, 300 and 400 °C": {"ωB97M-V": [-3.8, -0.9, 1.0], "PBE0-D3(BJ)": [-5.6, -2.3, -0.1], "r²SCAN-D4": [-8.2, -4.3, -1.8], "ωB97M(2)": [-5.7, -2.4, -0.2], "CCSD(T)": [-4.7, -1.6, 0.4]}}, "B2H6": {"fastest_at_400_°C": "BH3 → BH + H2", "doubts": ["These are the rates of the route through single BH3 alone, and neither the vapour's rate nor a ceiling on it: at 300 °C it's mostly oligomers, which may decompose far faster by themselves.", "The splitting of B2H6 isn't counted as decomposition. In ωB97M-V, under 0.1% of the formula units in 10 Pa are single BH3 at 100 °C, and 12.3% at 400 °C. The total lacks their reactions with each other, and the oligomers' own channels."], "log10 of the calculated channels' forward rate per second at 200, 300 and 400 °C": {"ωB97M-V": [-31.9, -23.5, -17.6], "PBE0-D3(BJ)": [-34.6, -25.7, -19.4], "r²SCAN-D4": [-33.9, -25.1, -19.0], "ωB97M(2)": [-32.9, -24.3, -18.2], "CCSD(T)": [-30.6, -22.4, -16.6]}}}}, "simulated_growth": {"about": "Simulated every 25 °C. Growth is the metal's atoms a nm² in the last cycle, and counts from 0.15. It's unlimited, as in chemical vapour deposition, if it's over 30 or if a dose of the precursor by itself still deposits over a quarter as much after 200 to 1,900 s of it, on the shared steps, which lack any traps or routes that this cycle's add. That deposit may then still be changing, by tenfold or more. What one reactant deposits otherwise is named at about that share, and etching is a net loss of the metal. Such rates assume an endless supply of gas. Self-limited growth needn't be saturated, since the cycle may clear the residues that stop a reactant by itself. A window is where growth is self-limited, the metal's share of the deposit is within 9 at.% of the film's, the precursor doesn't go on depositing with its residues, and no foreign solid is named. One is named only if it's favoured at the end of every dose (in unlimited growth, of the precursor's), among the elements and the incomplete set of compounds, nearly all binary, that were calculated. The face also has to hold over one atom a nm² of each of its foreign elements, even if only in whole ligands, so a solid may be favoured within a window too. Of several, the one that gains most for each of its atoms is named, though another may be more stable. All four functionals put every checked deposition from a halide, a carbonyl or RuO4 too far uphill, by about half of its enthalpy's mean size, so a lack of growth, or etching, may be false even where they agree.", "doubt": "Near or below the simulated amounts of B*, DFT's layers rebuild the face or react, so their saturation is unsure, and a real face may go on reacting. Whether rev-vdW-DF2 has a window rests on which adsorbates are assumed to crowd each other.", "rev-vdW-DF2": {"outcomes": {"50 to 125 °C": "no growth of Mo, with solid MoB2 favoured", "150 °C": "no growth of Mo, with solid B favoured", "175 °C": "no growth of Mo, with solid MoB2 favoured", "200 to 275 °C": "self-limited growth, with solid MoB favoured", "300 to 375 °C": "self-limited growth", "400 to 650 °C": "etching"}, "°C": [100, 150, 200, 250, 300, 350, 400], "Mo in a cycle": [0, 0, 0.3, 1.4, 4.3, 5.1, -1.9], "Mo from the precursor alone": [0, 0, 0, 0, -0.023, -2.9, -9.8], "at_175_°C_where_the_cycles_give_no_growth": {"left_on_each_nm2": {"B*": 24, "MoCl3*": 3.0, "Cl*": 0.22, "Mo*": 0.17}, "most_limiting_step": "BCl* + Cl* → BCl2*, in the dose and purge of MoOCl4. Its barrier on the bare face is 1.44 eV. Made ten times faster both ways, it raises the growth a few cycles later from 0.11 to 0.21, the most of 15 tried that pile up no residue. Over the last 20 of 200 more cycles the mean growth is 0.21 with that haste, and 0.11 without."}}, "r²SCAN+rVV10": {"outcomes": {"50 to 225 °C": "no growth of Mo, with solid B2O3 favoured", "250 to 350 °C": "etching, with solid B2O3 favoured", "375 to 650 °C": "etching"}, "°C": [100, 150, 200, 250, 300, 350, 400], "Mo in a cycle": [0, 0, 0.008, -1.1, -3.6, -3.3, -5.0], "Mo from the precursor alone": [0, 0, 0, 0, 0, -0.024, -3.1], "at_225_°C_where_the_cycles_give_no_growth": {"left_on_each_nm2": {"B*": 24, "MoO2Cl*": 2.7, "O*": 0.74, "MoO2Cl2*": 0.6}, "most_limiting_step": "BCl* + Cl* → BCl2*, in the dose and purge of MoOCl4. Its barrier on the bare face is 1.65 eV. Made ten times faster both ways, it raises the growth a few cycles later from 0.015 to 0.18, the most of 24 tried that pile up no residue. Over the last 20 of 200 more cycles the mean growth is 0.18 with that haste, and 0.015 without."}}, "optB88-vdW": {"outcomes": {"50 to 75 °C": "no growth of Mo, with solid B2O3 favoured", "100 °C": "no growth of Mo, with solid MoB2 favoured", "125 to 150 °C": "no growth of Mo, with solid B favoured", "175 °C": "self-limited growth, with solid MoB2 favoured", "200 to 250 °C": "self-limited growth, with solid MoB favoured", "275 °C": "self-limited growth, with solid B2O3 favoured", "300 to 350 °C": "self-limited growth", "375 to 650 °C": "etching"}, "°C": [100, 150, 200, 250, 300, 350, 400], "Mo in a cycle": [0, 0.01, 0.41, 2.1, 3.6, 3.5, -24], "Mo from the precursor alone": [0, 0, 0, 0, -0.074, -2.9, -28], "at_150_°C_where_the_cycles_give_no_growth": {"left_on_each_nm2": {"B*": 24, "MoCl3*": 3.1, "Mo*": 0.17}, "most_limiting_step": "MoOCl* → MoO* + Cl*, in the dose and purge of B2H6. Its barrier on the bare face is 0.34 eV. Made ten times faster both ways, it raises the growth a few cycles later from 0.01 to 0.038, the most of 21 tried that pile up no residue. Over the last 20 of 200 more cycles the mean growth is 0.038 with that haste, and 0.01 without."}}, "RPBE": {"outcomes": {"50 to 125 °C": "no growth of Mo, with solid MoB2 favoured", "150 °C": "no growth of Mo, with solid MoB favoured", "175 to 225 °C": "self-limited growth, with solid MoB favoured", "250 to 650 °C": "etching"}, "°C": [100, 150, 200, 250, 300, 350, 400], "Mo in a cycle": [0, 0.089, 0.46, -3.1, -80, -940, -5000], "Mo from the precursor alone": [0, -0.11, -2.3, -7.5, -95, -990, -5100], "at_150_°C_where_the_cycles_give_no_growth": {"left_on_each_nm2": {"B*": 24, "MoCl3*": 3.5, "Mo*": 0.33}, "most_limiting_step": "Cl* + H* → HCl(g), in the dose and purge of B2H6. Its barrier on the bare face is 2.17 eV. Made ten times faster both ways, it raises the growth a few cycles later from 0.089 to 0.19, the most of 20 tried that pile up no residue. Over the last 20 of 200 more cycles the mean growth is 0.19 with that haste, and 0.089 without."}}, "rev-vdW-DF2, if every adsorbate crowds every other": {"50 to 175 °C": "no growth of Mo, with solid MoB favoured", "200 to 275 °C": "no growth of Mo, with solid MoB2 favoured", "300 to 400 °C": "no growth of Mo, with solid MoB favoured", "425 to 650 °C": "no growth of Mo, with solid MoB2 favoured"}, "rev-vdW-DF2, if a metal atom can join or leave the film with one halogen, as at a kink": {"50 to 100 °C": "no growth of Mo, with solid MoB2 favoured", "125 to 150 °C": "no growth of Mo, with solid B favoured", "175 to 275 °C": "self-limited growth, with solid MoB favoured", "300 °C": "self-limited growth", "325 to 650 °C": "etching"}}, "one_simulated_cycle": {"about": "Cycle 5 of rev-vdW-DF2's simulation at 350 °C, on each nm². Only the largest amounts are given.", "doses": [{"dose": "MoOCl4", "gases_given_off_less_taken_up": {"MoOCl4(g)": -52, "MoO2Cl2(g)": 25, "BCl3(g)": 20, "MoCl4(g)": 20, "MoOCl3(g)": 1.0}, "left_after_its_purge": {"BCl3*": 2.9, "MoCl3*": 2.8, "BO*": 0.73, "Mo*": 0.72, "Cl*": 0.72, "B*": 0.13}}, {"dose": "B2H6", "gases_given_off_less_taken_up": {"H2(g)": 32, "B2H6(g)": -10, "HCl(g)": 3.6, "BCl3(g)": 2.4, "BH3(g)": -1.9, "BHCl2(g)": 0.0097}, "left_after_its_purge": {"B*": 24, "Cl*": 4.5, "Mo*": 0.72, "MoCl3*": 0.7, "MoO2Cl*": 0.31, "O*": 0.077}}]}, "simulated_window_up_to_400_°C": {"rev-vdW-DF2": "300 to 375 °C", "r²SCAN+rVV10": "none", "optB88-vdW": "300 to 350 °C", "RPBE": "none", "agreement": "The functionals disagree on whether there is one.", "rev-vdW-DF2, if every adsorbate crowds every other": "none", "rev-vdW-DF2, if the steps whose tops weren't found have no barrier": "300 to 375 °C", "rev-vdW-DF2, if a metal atom can join or leave the film with one halogen, as at a kink": "300 °C", "caveat": "Within rev-vdW-DF2's window, a long dose of the precursor by itself favours solid MoCl2. It might go on decomposing on that solid, which the model can't show, so a real window may end far lower.", "solids_within_a_cycle": "At 350 °C rev-vdW-DF2 favours solid MoCl2 after MoOCl4, by 0.20 eV an atom; and B after B2H6, by 2.06 eV an atom. The model keeps such atoms on top, for another dose to remove, so a real film may be less pure, or that solid.", "self-limited growth, without the window's other conditions": {"rev-vdW-DF2": "200 to 375 °C", "r²SCAN+rVV10": "none", "optB88-vdW": "175 to 350 °C", "RPBE": "175 to 225 °C"}}}